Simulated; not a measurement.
{"formula": "TlSO3Cl", "space_group": "R-3m", "property": "electric field gradients and quadrupole couplings", "method": {"name": "r²SCAN", "program": "dft", "known_error": "In our tests on 74 crystals, 83 quadrupole couplings of various elements lay typically 10% from the measured ones, and within 25% four times in five, though small ones can be far off."}, "notes": ["The gradients are for atoms at rest. Vzz is the tensor's principal value of largest size. A coupling is the size of eQVzz/h, for the isotope's tabulated quadrupole moment Q (Stone, IAEA, INDC(NDS)-0833, 2021). A site's number counts its element's sites in the structure's order.", "Spin–orbit coupling is left out, which can move the gradients at and beside Tl. In our tests it moved some heavy elements' by next to nothing, and Bi's in Bi₂Se₃ by over half.", "We haven't compared a gradient at Tl1 and Tl2 with measurement, so the known error doesn't cover it.", "The remaining notes are on the crystal's structure and ground state.", "The gap in r²SCAN is typically 20 to 30% too narrow, by our tests.", "With spin–orbit coupling a gap in r²SCAN is usually too narrow, so it needn't be nearer the real one than the gap without."], "structure": {"cell": {"a": 5.913, "c": 22.329}, "sites": [["Tl", "3a", 0, 0, 0], ["Tl", "3b", 0, 0, 0.5], ["S", "6c", 0, 0, 0.2471], ["Cl", "6c", 0, 0, 0.3446], ["O", "18h", 0.138, 0.862, 0.7665]], "relaxed_in": "r²SCAN", "starting_structure": "a calculated one, made by putting other elements into a structure from the Materials Project or the Crystallography Open Database and relaxing it with the learned potential PET-OMat"}, "values": {"sites": {"Tl1": {"Vzz_1e21_V_per_m2": -0.49, "asymmetry": 0.0}, "Tl2": {"Vzz_1e21_V_per_m2": 1.63, "asymmetry": 0.0}, "S": {"Vzz_1e21_V_per_m2": 6.92, "asymmetry": 0.0, "isotope": "33S", "quadrupole_coupling_size_MHz": 11.6, "highest_NQR_line_MHz": 5.81}, "Cl": {"Vzz_1e21_V_per_m2": 27.9, "asymmetry": 0.0, "Vzz_axis": "along c (towards a neighbouring S)", "isotope": "35Cl", "quadrupole_coupling_size_MHz": 55.1, "highest_NQR_line_MHz": 27.5}, "O": {"Vzz_1e21_V_per_m2": 12.5, "asymmetry": 0.38, "isotope": "17O", "quadrupole_coupling_size_MHz": 7.76, "highest_NQR_line_MHz": 2.27}}}, "ground_state": {"method": "r²SCAN", "program": "dft", "energy_above_hull_meV_per_atom": 0, "magnetic_order": "none"}, "notes_on_the_results": {"notes": ["By Löwdin's projections, Cl's p orbital along the axis of Vzz holds 1.47 electrons, and the two across it 1.92 each on average. These counts move charge from anions to cations, so they compare only between sites with like neighbours, and to about 0.03 electron. In our tests such counts followed large changes of a gradient, but not always those of about 10%.", "The remaining notes are on the crystal's structure and ground state.", "The crystal's relaxation began in space group R32 with 12 atoms in the primitive cell, and ended within 0.03 Å of the higher symmetry of space group R-3m."]}, "run_times": {"this_property": ["r²SCAN single point with electric field gradients (12 atoms, 196 k-points): 21 s on 4 vCPUs (Intel Xeon).", "r²SCAN single point (12 atoms, 196 k-points): 25 s on 4 vCPUs (Intel Xeon).", "Together these used 3.1 vCPU-minutes."]}}